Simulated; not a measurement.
{"formula": "PdIr2S4", "space_group": "Pnma", "property": "elastic stiffness", "method": {"name": "r²SCAN, from the stresses under small strains with the atoms relaxed, at 0 K", "program": "dft", "known_error": "In our tests of r²SCAN on semiconductors and insulators without moments, the bulk modulus was typically 6% from the measured one (167 crystals), and the shear modulus 4%, mostly too high (57)."}, "notes": ["The values leave out spin–orbit coupling."], "caution": "Some of these results are doubtful; see the notes after them.", "structure": {"cell": {"a": 11.812, "b": 3.594, "c": 11.411}, "sites": [["Pd", "4c", 0.1221, 0.25, 0.0664], ["Ir", "4c", 0.1049, 0.25, 0.4164], ["Ir", "4c", 0.1576, 0.25, 0.7789], ["S", "4c", 0.0288, 0.25, 0.6112], ["S", "4c", 0.2159, 0.25, 0.2349], ["S", "4c", 0.2747, 0.25, 0.9456], ["S", "4c", 0.4403, 0.25, 0.3678]], "relaxed_in": "r²SCAN", "starting_structure": "a calculated one from the Alexandria database"}, "values": {"bulk_modulus_GPa": null, "shear_modulus_GPa": null, "young_modulus_GPa": null, "poisson_ratio": null, "elastically_stable": null, "elastic_constants_GPa": null, "density_g_per_cm3": 8.49}, "ground_state": {"method": "r²SCAN", "program": "dft", "energy_above_hull_meV_per_atom": 49, "magnetic_order": "none"}, "notes_on_the_results": {"notes": ["A strain of about 1% moves atoms by up to 0.47 Å, and that cell ends about 9 meV per atom below the relaxed crystal. So the crystal is unstable, or only a small barrier keeps it from a lower structure, and there are no reliable elastic constants. Atoms of the site Pd move furthest, one of them roughly along b, under the strain ε₃ = −1%, ε₆ = +1.5% (x along a and y in the plane of a and b).", "A linear fit to the stresses all the same gives, in GPa, C₁₁ = 247, C₁₂ = 109, C₁₃ = 114, C₂₂ = 226, C₂₃ = 81.0, C₃₃ = 212, C₄₄ = −105, C₅₅ = 72.0, C₆₆ = −91.9 (atoms relaxed under strains of about 1%, x along a and y in the plane of a and b). By those the crystal would be mechanically unstable, but such a fit can't show that it is. These numbers may be far off, and don't count as results.", "That fit includes the lower structure's stress, so its numbers aren't this crystal's.", "The remaining notes are on the crystal's structure and ground state.", "At its size, the gap in r²SCAN is typically 20 to 40% too narrow, by our tests, and can be under half the real one."]}, "run_times": {"this_property": ["r²SCAN relaxation in a fixed cell for the elastic constants, 6 runs (28 atoms, 108 k-points): from 90 s (5 steps) to 3.4 min (9 steps) on 16 vCPUs, summing to 13 min."]}}